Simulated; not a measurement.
{"formula": "La4SnSeS2", "space_group": "P2/m", "property": "electric field gradients and quadrupole couplings", "method": {"name": "r²SCAN+rVV10", "program": "dft", "known_error": "In our tests on 74 crystals, 83 quadrupole couplings of various elements lay typically 10% from the measured ones, and within 25% four times in five, though small ones can be far off."}, "notes": ["The gradients are for atoms at rest. Vzz is the tensor's principal value of largest size. A coupling is the size of eQVzz/h, for the isotope's tabulated quadrupole moment Q (Stone, IAEA, INDC(NDS)-0833, 2021). A site's number counts its element's sites in the structure's order.", "Spin–orbit coupling is left out, which can move the gradients at and beside Sn. In our tests it moved some heavy elements' by next to nothing, and Bi's in Bi₂Se₃ by over half."], "caution": "Some of these results are doubtful; see the notes after them.", "values": {"sites": {"La1": {"Vzz_1e21_V_per_m2": -5.92, "asymmetry": 0.23, "Vzz_axis": "along its bonds to S and Sn", "isotope": "139La", "quadrupole_coupling_size_MHz": 29.5, "highest_NQR_line_MHz": 6.28}, "La2": {"Vzz_1e21_V_per_m2": 5.77, "asymmetry": 0.39, "Vzz_axis": "along its bonds to S and Se", "isotope": "139La", "quadrupole_coupling_size_MHz": 28.7, "highest_NQR_line_MHz": 6.06}, "Sn": {"Vzz_1e21_V_per_m2": 0.97, "asymmetry": 0.49}, "Se": {"Vzz_1e21_V_per_m2": -2.91, "asymmetry": 0.62}, "S1": {"Vzz_1e21_V_per_m2": -1.39, "asymmetry": 0.39, "isotope": "33S", "quadrupole_coupling_size_MHz": 2.33, "highest_NQR_line_MHz": 1.19}, "S2": {"Vzz_1e21_V_per_m2": -1.16, "asymmetry": 0.09, "isotope": "33S", "quadrupole_coupling_size_MHz": 1.95, "highest_NQR_line_MHz": 0.975}}}, "structure": {"cell": {"a": 7.464, "b": 4.334, "c": 7.486, "beta": 109.63}, "sites": [["La", "2m", 0.2634, 0, 0.7515], ["La", "2n", 0.2667, 0.5, 0.2601], ["Sn", "1a", 0, 0, 0], ["Se", "1f", 0, 0.5, 0.5], ["S", "1e", 0.5, 0.5, 0], ["S", "1g", 0.5, 0, 0.5]], "relaxed_in": "r²SCAN+rVV10", "starting_structure": "a calculated one from the Alexandria database"}, "ground_state": {"method": "r²SCAN+rVV10", "program": "dft", "energy_above_hull_meV_per_atom": 34, "magnetic_order": "none"}, "notes_on_the_results": {"notes": ["At Sn, Se, S1 and S2, a coarser mesh of k-points may change the gradient by up to a quarter, or by 0.04 × 10²¹ V/m² where it is small."]}, "run_times": {"this_property": ["r²SCAN+rVV10 single point with electric field gradients, 2 runs (8 atoms): 22 s (864 k-points) and 38 s (1,760 k-points) on 16 vCPUs (AMD EPYC)."]}}